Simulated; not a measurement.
{"formula": "GaZr4S8", "space_group": "R-3m", "property": "electric field gradients and quadrupole couplings", "method": {"name": "r²SCAN+rVV10", "program": "dft", "known_error": "In our tests on 74 crystals, 83 quadrupole couplings of various elements lay typically 10% from the measured ones, and within 25% four times in five, though small ones can be far off."}, "notes": ["The gradients are for atoms at rest. Vzz is the tensor's principal value of largest size. A coupling is the size of eQVzz/h, for the isotope's tabulated quadrupole moment Q (Stone, IAEA, INDC(NDS)-0833, 2021). A site's number counts its element's sites in the structure's order."], "structure": {"cell": {"a": 7.251, "c": 19.634}, "sites": [["Ga", "3a", 0, 0, 0], ["Zr", "3b", 0, 0, 0.5], ["Zr", "9d", 0.5, 0, 0.5], ["S", "6c", 0, 0, 0.2417], ["S", "18h", 0.1656, 0.8344, 0.0895]], "relaxed_in": "r²SCAN+rVV10", "starting_structure": "a calculated one from the Alexandria database"}, "values": {"sites": {"Ga": {"Vzz_1e21_V_per_m2": -0.23, "asymmetry": 0.0, "Vzz_axis": "along c", "isotope": "69Ga", "quadrupole_coupling_size_MHz": 0.932, "highest_NQR_line_MHz": 0.466}, "Zr1": {"Vzz_1e21_V_per_m2": -0.47, "asymmetry": 0.0, "isotope": "91Zr", "quadrupole_coupling_size_MHz": 2.0, "highest_NQR_line_MHz": 0.601}, "Zr2": {"Vzz_1e21_V_per_m2": -2.39, "asymmetry": 0.33, "isotope": "91Zr", "quadrupole_coupling_size_MHz": 10.2, "highest_NQR_line_MHz": 2.99}, "S1": {"Vzz_1e21_V_per_m2": 0.24, "asymmetry": 0.0, "isotope": "33S", "quadrupole_coupling_size_MHz": 0.4, "highest_NQR_line_MHz": 0.2}, "S2": {"Vzz_1e21_V_per_m2": 4.12, "asymmetry": 0.04, "isotope": "33S", "quadrupole_coupling_size_MHz": 6.91, "highest_NQR_line_MHz": 3.46}}}, "ground_state": {"method": "r²SCAN+rVV10", "program": "dft", "energy_above_hull_meV_per_atom": 57, "magnetic_order": "none"}, "notes_on_the_results": {"notes": ["By Löwdin's projections, Ga's p orbital along the axis of Vzz holds 0.43 electrons, and the two across it 0.40 each on average. These counts move charge from anions to cations, so they compare only between sites with like neighbours, and to about 0.03 electron. In our tests an imbalance of under 0.2 electron followed the gradient poorly.", "At Zr1, Zr2, S1 and S2, a coarser mesh of k-points may change the gradient by up to a quarter, or by 0.04 × 10²¹ V/m² where it is small.", "The remaining notes are on the crystal's structure and ground state.", "Another structure of this formula, one built by analogy with a form of GaTi₄S₈, in space group F-43m, lies 15 meV per atom below the crystal."]}, "run_times": {"this_property": ["r²SCAN+rVV10 single point with electric field gradients, 2 runs (13 atoms): 9 s (7×7×7 k-mesh) and 13 s (9×9×9 k-mesh) on 16 vCPUs (AMD EPYC).", "r²SCAN+rVV10 single point (13 atoms, 7×7×7 k-mesh): 10 s on 16 vCPUs (AMD EPYC).", "Together these used 8.5 vCPU-minutes."]}}